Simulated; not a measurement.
{"formula": "TiRhCuZn", "space_group": "I-4m2", "property": "orbital make-up of the electronic states", "method": {"name": "r²SCAN, with Löwdin's projections of the states", "program": "our DFT code", "known_error": "In our tests on 61 crystals, our DFT code and VASP agreed within 0.05 eV on a centre and 1 point on a share nine times in ten, but another choice of orbitals often changes a share by 10 to 60% of itself, and typically moves a centre by 0.1 eV, or by 0.3 for an early metal's d and 0.7 for a metal's p."}, "notes": ["Our DFT code projects the states on free atoms' orbitals, made orthogonal by Löwdin's method, and our own script averages over energy, so counts and shares are approximate.", "A shell's centre is the mean energy of the middle 80% of its filled states, over all its element's atoms, and its marks are the means around their 10% and 90% points. Its count includes its share of the bonds, so a formally empty shell has one too.", "In our tests against measurement (in arXiv:1505.05245 and arXiv:2007.11150), r²SCAN put the d states of Zn and Cd 1.6 to 3.2 eV too high.", "Energies are from the Fermi level, and states are counted down to −12 eV, or −17 for Ti 3d and Zn 3d. A shell may have gaps between its marks, so its centre is a mean and needn't be a level. Weight in a distant band can pull a mark far out, and the centre too.", "Densities of states are of both spins, and are converged to about 5%, except beside narrow peaks and in dips. Those at the Fermi level are averaged over about 0.1 eV, so beside a steep edge they take in its tail.", "The rest of the states lies in shells that aren't named, such as most elements' outer s, or in no orbital, as between the atoms. Most metals' empty p shells aren't projected on, so their neighbours' counts and shares take in part of that weight."], "values": {"filled_shells": {"Ti 3d": {"electrons_per_atom": 3.0, "centre_eV": -2.41, "lower_mark_eV": -5.4, "upper_mark_eV": -0.5}, "Rh 4d": {"electrons_per_atom": 8.5, "centre_eV": -3.16, "lower_mark_eV": -5.1, "upper_mark_eV": -1.8}, "Cu 3d": {"electrons_per_atom": 9.7, "centre_eV": -3.82, "lower_mark_eV": -4.7, "upper_mark_eV": -2.6}, "Zn 3d": {"electrons_per_atom": 9.9, "centre_eV": -7.71, "lower_mark_eV": -7.9, "upper_mark_eV": -7.2}}, "states_at_the_fermi_level_per_eV_per_atom": 0.28, "mean_states_per_eV_per_atom_in_ranges_from_the_fermi_level": {"−1.5 to 0 eV": 0.42, "−0.3 to 0 eV": 0.21, "0 to 0.3 eV": 1.24, "0 to 1.5 eV": 0.86}, "shares_at_the_fermi_level_percent": {"Ti 3d": 51, "Rh 4d": 15, "Cu 3d": 10, "Zn 3d": 1, "the rest": 23}, "states_at_the_fermi_level_per_eV_per_atom_of_its_element": {"Ti 3d": 0.57, "Rh 4d": 0.17, "Cu 3d": 0.11, "Zn 3d": 0.007}}, "structure": {"cell": {"a": 3.842, "c": 7.32}, "sites": [["Ti", "2a", 0, 0, 0], ["Rh", "2c", 0, 0.5, 0.25], ["Cu", "2d", 0, 0.5, 0.75], ["Zn", "2b", 0, 0, 0.5]], "relaxed_in": "r²SCAN", "starting_structure": "a calculated one from the Alexandria database"}, "ground_state": {"method": "r²SCAN", "program": "our DFT code", "energy_above_hull_meV_per_atom": 68, "magnetic_order": "none"}, "notes_on_the_results": {"notes": ["Within 1.5 eV of the Fermi level the density of states, per eV and atom and averaged over about 0.1 eV, is highest (1.75) at +0.25 eV. It stays above half of that from +0.12 to +0.38 eV. Within 1.5 eV of the Fermi level it is lowest (0.17) at −0.10 eV."]}, "run_times": {"this_property": ["Our DFT code, r²SCAN single point with density of states (4 atoms, 10×10×10 k-mesh, 19×19×19 k-mesh for the density of states): 41 s on 4 vCPUs (AMD EPYC)."]}}